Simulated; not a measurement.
{"formula": "BiB2O4(OH)", "space_group": "P3_1", "property": "band gap", "method": {"name": "HSE06, without phonons or spin–orbit coupling, but for the values that name the coupling", "program": "dft", "known_error": "In our tests on 56 compounds of Tl, Pb or Bi, HSE06 without spin–orbit coupling missed the measured gap by 0.5 eV on average, and was usually too wide."}, "notes": ["The change that spin–orbit coupling makes to the gap is from HSE06 made self-consistent with it.", "In our tests on 16 gaps under 4 eV, HSE06 with the coupling was 0.2 eV narrower than measured on average, and it can be 1 eV narrower in an ionic crystal."], "structure": {"cell": {"a": 6.688, "c": 6.681}, "sites": [["Bi", "3a", 0.0505, 0.4328, 0], ["H", "3a", 0.5681, 0.2388, 1.0093], ["B", "3a", 0.1105, 0.103, 0.402], ["B", "3a", 0.3899, 0, 0.2156], ["O", "3a", 0.0125, 0.0677, 0.9293], ["O", "3a", 0.1335, 0.3353, 0.4081], ["O", "3a", 0.144, 0.5765, 0.6929], ["O", "3a", 0.3405, 0.1487, 0.3438], ["O", "3a", 0.5455, 0.3968, 0.7694]], "relaxed_in": "r²SCAN", "starting_structure": "a calculated one from the Materials Cloud three-dimensional crystals database, as copied in the data set Massive Atomic Diversity"}, "values": {"band_gap_eV": 5.14, "gap_type": "indirect", "valence_top_at": "M", "conduction_bottom_at": "L", "least_direct_gap_eV": 5.37, "least_direct_gap_at": "L", "band_gap_with_spin_orbit_eV": 4.3, "least_direct_gap_with_spin_orbit_eV": 4.45}, "measured": ["Measured: band gap 4.28 eV (powder, 295 K, UV-Vis diffuse reflectance)."], "ground_state": {"method": "r²SCAN", "program": "dft", "energy_above_hull_meV_per_atom": 5, "band_gap_eV": 4.15, "band_gap_with_spin_orbit_eV": 3.33, "magnetic_order": "none"}, "run_times": {"this_property": ["HSE06 single point with band energies, 2 runs (27 atoms): 24 s (18 k-points, bands at 3 k-points) and 34 s (3×3×3 k-mesh, bands at 5 k-points) on 16 vCPUs (AMD EPYC).", "HSE06+SOC single point with band energies (27 atoms, 18 k-points, bands at 3 k-points): 3.8 min on 16 vCPUs (AMD EPYC).", "Together these used 77 vCPU-minutes."]}}